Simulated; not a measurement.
{"formula": "Y2PtGe6", "space_group": "Amm2", "property": "optical response and colour of a metal", "method": {"name": "r²SCAN", "program": "dft", "known_error": "In our tests on 21 metals, its reflectance near 633 nm missed the measured one by 4 percentage points in the median, but by 19 to 28 in copper, TiN and AuAl₂, and in an earlier test by 38 in VN."}, "notes": ["The spectrum is that of independent particles, without local fields or spin–orbit coupling. The free electrons' damping isn't calculated, but taken as 0.1 eV. The transitions between bands are smeared by 0.1 eV, and their lifetimes, which would smooth peaks and dips, are left out.", "A reflectance is a flat surface's at normal incidence, and the colour is that of its mirror reflection in daylight. They and ε are means over polarisations. The film is free-standing and has that mean ε, and the sunlight is AM1.5G. The sphere is far smaller than the wavelength, and a value for a range is a mean over photon energy.", "The lowest plasmon is taken as the first energy at which ε₁ rises through zero with an ε₂ under 2, or under 5 if that zero is sharp. The strongest peak of energy loss can lie far higher. Over 8 eV ε₁ often grazes zero, so the plasmon can be many eV wide, and another zero could have counted. Its energy hasn't been tested against measurement."], "caution": "The crystal's structure or ground state is in some doubt; see the notes after the results.", "values": {"unscreened_plasma_energy_of_free_electrons_eV": 4.08, "least_unscreened_plasma_energy_over_polarisations_eV": 2.39, "polarisation_of_plasmon_and_onset": "along b", "lowest_plasmon_eV": 15.92, "interband_onset_eV": null, "reflectance_percent": {"450 nm": 54, "550 nm": 57, "633 nm": 59, "650 nm": 58}, "permittivity_at_633_nm": {"ε1": -1.0, "ε2": 22}, "interband_ε2": {"0.5 eV": 59, "0.75 eV": 49, "1 eV": 41, "1.25 eV": 33, "1.5 eV": 28, "2 eV": 22, "3 eV": 16, "5 eV": 8.3}, "plasmonic_quality_−ε1/ε2_at_633_nm": 0.05, "colour_CIELAB": {"L*": 80, "a*": 1, "b*": 3, "C*": 3}, "sunlight_absorbed_by_an_opaque_piece_percent": 39, "daylight_through_a_10_nm_film_percent": 23, "width_of_hyperbolic_range_eV": 0.0, "absorption_of_a_small_sphere_in_water_um2_per_um3": {"400 to 700 nm": 14, "700 to 1350 nm": 4.0}, "mean_interband_ε2_from_800_to_2500_nm": 41}, "structure": {"cell": {"a": 4.097, "b": 4.036, "c": 21.906}, "sites": [["Y", "2a", 0, 0, 0], ["Y", "2a", 0, 0, 0.3367], ["Pt", "2b", 0.5, 0, 0.5574], ["Ge", "2a", 0, 0, 0.622], ["Ge", "2a", 0, 0, 0.7346], ["Ge", "2b", 0.5, 0, 0.1231], ["Ge", "2b", 0.5, 0, 0.236], ["Ge", "2b", 0.5, 0, 0.4472], ["Ge", "2b", 0.5, 0, 0.8779]], "relaxed_in": "r²SCAN", "starting_structure": "a calculated one from the Alexandria database"}, "ground_state": {"method": "r²SCAN", "program": "dft", "energy_above_hull_meV_per_atom": 94, "magnetic_order": "none"}, "notes_on_the_results": {"notes": ["The free electrons' plasma energy is 4.08 eV (4.4 along a, 5.0 along b and 2.4 along c). The plasmon is given for light polarised along b, where the crystal conducts best. With the transitions between bands, the lowest plasmon lies at 15.92 eV, where that polarisation's ε₁ rises through zero and ε₂, with the free electrons' part, is 0.46.", "For light polarised along b, the ε₂ of the transitions between bands is already over 1 at 0.3 eV, the lowest energy that is looked at, so no onset is given. A clear window, in which it stays under 1 just above the plasmon, is looked for only where the plasmon lies under 5 eV.", "At 633 nm, by axis, ε is −6.1 + 22i along a, −9.7 + 22i along b and 13 + 21i along c. Depending on the polarisation, it reflects 61% along a, 65% along b and 50% along c, a contrast of 15 points.", "The absorption of a small sphere of it in water has no strong, clear peak between 0.5 and 5 eV, but rises to 64 μm² per μm³ by 5 eV. The sphere's plasmon needs ε₁ near −3.5 and a small ε₂.", "From 0.3 eV, the lowest energy that is looked at, to 3.45 eV, ε₁ is negative for one polarisation and positive for another. But to count as hyperbolic it has to be larger in size than ε₂ in both, and no such range is 0.05 eV wide. Within that stretch it comes nearest at 1.04 eV, where ε is −26 + 44i along a, −8.5 + 50i along b and 18 + 26i along c.", "The remaining notes are on the crystal's structure and ground state.", "The crystal lies 94 meV per atom above another structure of this formula, one built by analogy with a form of Dy₂PdGe₆, in space group Cmce."]}, "run_times": {"this_property": ["r²SCAN single point with independent-particle optics (9 atoms, 432 k-points, 131 bands, k·p interpolation between the k-points): 5.6 min on 4 vCPUs (Intel Xeon)."]}}